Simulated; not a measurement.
{"formula": "RbPrW2O8", "space_group": "C2/c", "property": "relaxed structure and formation energy", "method": {"name": "r²SCAN", "program": "our DFT code", "known_error": "On compounds of trivalent lanthanides with 4f in the core in our tests, it missed measured volumes by 1.5% and five formation enthalpies by 0.1 eV per atom on average. Its competing phases and elements may have used any of our builds. Put on one zero, their energies agreed within 0.13 meV per atom in nine of ten, but about one magnetic run in fifty ended in another state."}, "notes": ["A learned potential took the relaxation's first steps, and DFT finished it. No distortion of lower symmetry was looked for, except any that an order of spins or orbitals brings, so the crystal may be unstable against one.", "The values with spin–orbit coupling rest on a further run, with no atom moved. All the others leave it out. In our tests on six compounds, our DFT code and VASP differed by 0.01 eV per atom on average in the coupling's effect on the formation energy.", "The hull is built from a list of measured and predicted phases of these elements, in the same method. Most of those were relaxed by a learned potential and then loosely by DFT, which in a few left the potential's cell as it was.", "A label such as O1 counts that element's sites, in the structure's order.", "The formation energy is relative to bcc Rb, double hcp Pr, bcc W and O₂ molecules.", "Pr is calculated as trivalent, with its 4f electrons held in the core, so their moment and levels are left out. Its PAW file is pslibrary's, regenerated with an added f projector that was set by agreement with VASP.", "Holding 4f in the core leaves false steps in formation energy from one lanthanide to the next. In our tests against measurement, and relative to La₂O₃, the sesquioxides in plain r²SCAN are bound too weakly by 0.4 eV for each Pr, 0.25 for Nd and 0.1 for Sm, and too strongly by up to 0.1 for Tb to Er and 0.2 for Tm. Gd's and Lu's, with 4f in the valence, are 0.15 and 0.2 too weak on that scale. The steps are smaller in alloys. The energy above the hull mostly cancels these steps. A frozen 4f shell overstates the lanthanides' contraction. In our r²SCAN tests against measured cells, insulators' volumes were typically 2% too large with Pr or Nd and 1 to 2% too small with Dy to Tm, against 0.5% too large with Y, La or Lu. Pr's filled 4f level can really lie above the anions' bands, and narrow the gap greatly. Pr₂O₃'s measured optical gap is 3.9 eV (quoted by Boust et al., arXiv:2110.00400), while in our test HSE06 gave 5.3 with Pr's 4f shell frozen.", "The gap in r²SCAN is usually too narrow, unless a real 4f level lies inside it.", "Its values with spin–orbit coupling are our DFT code's without it, plus the changes that VASP finds in r²SCAN, since our DFT code can't add it with our PAW files that hold 4f electrons in the core."], "values": {"formation_energy_eV_per_atom": -2.742, "energy_above_hull_meV_per_atom": 0, "band_gap_eV": 4.26, "gap_is_direct": true, "least_direct_gap_eV": 4.26, "density_g_per_cm3": 7.02, "volume_Å3_per_atom": 14.24, "magnetic_order_without_4f_moments": "none", "formation_energy_with_spin_orbit_eV_per_atom": -2.721, "band_gap_with_spin_orbit_eV": 4.21, "least_direct_gap_with_spin_orbit_eV": 4.21, "dimensions_of_bonding": 3, "is_polar": false, "nearest_neighbours_Å": {"W–O": 1.77, "Pr–O": 2.41, "Rb–O": 2.94}, "neighbours": {"Rb": "12 O at 2.94 to 3.41 Å [2 more O at 3.91 Å]", "Pr": "8 O (4 at 2.41, 2 at 2.47 and 2 at 2.73 Å)", "W": "6 O (5 at 1.77 to 2.11 and 1 at 2.37 Å) [WO₆ octahedron, uneven bonds, angles 72 to 104°]", "O1": "2 W at 1.95 and 2.11 Å (108° apart), 1 Pr at 2.41 Å and 1 Rb at 3.13 Å", "O2": "1 W at 1.78 Å, 1 Pr at 2.41 Å and 2 Rb at 3.01 and 3.41 Å", "O3": "2 W at 1.77 and 2.37 Å (137° apart) and 2 Rb at 2.94 Å", "O4": "1 W at 1.84 Å, 2 Pr at 2.47 and 2.73 Å and 1 Rb at 3.20 Å"}, "shortest_distances_of_other_pairs_Å": {"W–W": 3.28, "Pr–W": 3.64, "Rb–W": 3.78, "Rb–Pr": 3.87}, "lowest_mixture_of_other_formulas": [{"formula": "Pr2W2O9", "space_group": "P2_1/c", "share_of_atoms": 0.542, "formation_energy_eV_per_atom": -2.98, "structure_is_from": "the Materials Project"}, {"formula": "Rb2W2O7", "space_group": "P2_1/c", "share_of_atoms": 0.458, "formation_energy_eV_per_atom": -2.39, "structure_is_from": "the Materials Project"}], "energy_above_that_mixture_meV_per_atom": -33}, "structure": {"cell": {"a": 10.87, "b": 10.737, "c": 7.715, "beta": 130.62}, "sites": [["Rb", "4e", 0, 0.1974, 0.25], ["Pr", "4e", 0, 0.7733, 0.25], ["W", "8f", 0.1913, 0.4993, 0.7324], ["O", "8f", 0.0251, 0.3953, 0.9768], ["O", "8f", 0.1332, 0.0743, 0.6924], ["O", "8f", 0.1863, 0.4307, 0.4361], ["O", "8f", 0.2339, 0.1558, 0.1389]], "relaxed_in": "r²SCAN", "before_relaxation": {"source": "a calculated one from the Alexandria database", "space_group": "C2/c", "cell": {"a": 11.114, "b": 11.003, "c": 7.592, "beta": 130.21}, "sites": [["Rb", "4e", 0, 0.2056, 0.25], ["Pr", "4e", 0, 0.7752, 0.25], ["W", "8f", 0.1923, 0.4951, 0.7171], ["O", "8f", 0.0192, 0.393, 0.9725], ["O", "8f", 0.1378, 0.0859, 0.6917], ["O", "8f", 0.1857, 0.4405, 0.4399], ["O", "8f", 0.2209, 0.1537, 0.1363]]}}, "notes_on_the_results": {"notes": ["Through its 8 O, Pr shares edges with 2 Pr and 2 W, and corners with 6 W. Through its 6 O, W shares edges with 1 Pr and 1 W, and corners with 3 Pr and 2 W (W–O–W 137°). That count leaves out Rb.", "Another structure of this formula, one built by analogy with a form of RbLaW₂O₈, in space group C2/m, lies 6 meV per atom above the crystal.", "No moments survive from a start with parallel spins.", "The band gap is direct, at a point near k = (0, 0.5, 0). The valence bands are as high at a point near k = (0.06, 0.32, −0.06), to within 0.01 eV. Here k is in the reciprocal axes of the conventional cell.", "In VASP's r²SCAN, the gap with spin–orbit coupling is 4.21 eV, against 4.26 eV without it."]}, "run_times": {"relaxation_and_ground_state": ["The learned potential PET-OMat, first guess at the structure, which DFT may not use (24 atoms): 7 s on 4 vCPUs (Intel Xeon).", "Our DFT code, r²SCAN single point (24 atoms, 3×3×3 k-mesh, spin-polarised): 28 s on 4 vCPUs (Intel Xeon).", "Our DFT code, r²SCAN single point (24 atoms, 5×5×5 k-mesh): 13 s on 16 vCPUs (Intel Xeon).", "Our DFT code, r²SCAN relaxation (24 atoms, 3×3×3 k-mesh, 8 steps): 11 s on 16 vCPUs (Intel Xeon).", "Our DFT code, r²SCAN single point with band energies, 2 runs (24 atoms, 3×3×3 k-mesh): 10 s (bands at 35 k-points) and 13 s (bands at 74 k-points) on 16 vCPUs (Intel Xeon).", "Our DFT code, r²SCAN single point with band energies (24 atoms, 3×3×3 k-mesh, bands at 15 k-points): 26 s on 4 vCPUs (Intel Xeon)."]}}